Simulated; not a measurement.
{"formula": "Ba2SnSb2", "space_group": "Cmc2_1", "property": "Raman spectrum", "method": {"name": "harmonic modes at Γ, from force constants by displacements in r²SCAN+rVV10, and Born charges and Raman tensors by perturbation theory in r²SCAN, with Placzek's formula for a powder's areas at 532 nm and 300 K, off resonance", "program": "The DFT code, with our own scripts for the modes, their symmetries and their areas", "known_error": "In our tests on 40 insulators, half of 110 measured Raman lines were met within 1.4%, and nine in ten within 7%."}, "notes": ["Strongest means of largest area. Widths aren't calculated, and a narrow line may stand taller.", "Only a few kinds of bond are examined in naming a mode's motion, so it may also stretch others.", "Stability away from Γ wasn't calculated.", "The values leave out spin–orbit coupling."], "caution": "Some of these results are doubtful; see the notes after them.", "structure": {"cell": {"a": 4.597, "b": 22.332, "c": 7.39}, "sites": [["Ba", "4a", 0, 0.033, 0], ["Ba", "4a", 0, 0.1961, 0.3163], ["Sn", "4a", 0, 0.3924, 0.2031], ["Sb", "4a", 0, 0.1843, 0.7979], ["Sb", "4a", 0, 0.4197, 0.8265]], "relaxed_in": "r²SCAN+rVV10", "starting_structure": "a calculated one from the Alexandria database"}, "values": {"lines_allowed_by_symmetry": 27, "strongest_line_cm-1": null, "strongest_line_percent_of_area": null, "strongest_line_efficiency_1e-9_per_cm_per_sr": null, "total_efficiency_1e-9_per_cm_per_sr": null, "lines": [{"frequency_cm-1": 36, "symmetry": "B2", "area_percent_of_strongest": null, "kinetic_energy_and_motion": "Sb 49%, Sn 27%, Ba 24%"}, {"frequency_cm-1": 37, "symmetry": "A2", "area_percent_of_strongest": null, "kinetic_energy_and_motion": "Ba 52%, Sn 26%, Sb 23%"}, {"frequency_cm-1": 38, "symmetry": "A1", "area_percent_of_strongest": null, "kinetic_energy_and_motion": "Sb 49%, Ba 36%, Sn 15%"}, {"frequency_cm-1": 52, "symmetry": "A1", "area_percent_of_strongest": null, "kinetic_energy_and_motion": "Ba 78%"}, {"frequency_cm-1": 58, "symmetry": "B1", "area_percent_of_strongest": null, "kinetic_energy_and_motion": "Ba 71%, Sb 24%"}, {"frequency_cm-1": 58, "symmetry": "A2", "area_percent_of_strongest": null, "kinetic_energy_and_motion": "Ba 72%, Sb 27%"}, {"frequency_cm-1": 61, "symmetry": "B2", "area_percent_of_strongest": null, "kinetic_energy_and_motion": "Sb 47%, Ba 38%, Sn 16%"}, {"frequency_cm-1": 68, "symmetry": "A2", "area_percent_of_strongest": null, "kinetic_energy_and_motion": "Ba 43%, Sb 35%, Sn 22%"}, {"frequency_cm-1": 71, "symmetry": "A1", "area_percent_of_strongest": null, "kinetic_energy_and_motion": "Ba 85%"}, {"frequency_cm-1": 73, "symmetry": "B1", "area_percent_of_strongest": null, "kinetic_energy_and_motion": "Ba 46%, Sb 28%, Sn 27%"}, {"frequency_cm-1": 75, "symmetry": "A1", "area_percent_of_strongest": null, "kinetic_energy_and_motion": "Sb 47%, Sn 33%, Ba 20%"}, {"frequency_cm-1": 77, "symmetry": "B2", "area_percent_of_strongest": null, "kinetic_energy_and_motion": "Ba 42%, Sb 33%, Sn 25%"}, {"frequency_cm-1": 88, "symmetry": "A1", "area_percent_of_strongest": null, "kinetic_energy_and_motion": "Sb 57%, Ba 42%"}, {"frequency_cm-1": 91, "symmetry": "B2", "area_percent_of_strongest": null, "kinetic_energy_and_motion": "Sb 50%, Ba 48%"}, {"frequency_cm-1": 93, "symmetry": "B2", "area_percent_of_strongest": null, "kinetic_energy_and_motion": "Ba 74%, Sb 23%"}, {"frequency_cm-1": 98, "symmetry": "A1", "area_percent_of_strongest": null, "kinetic_energy_and_motion": "Ba 46%, Sn 30%, Sb 24%"}, {"frequency_cm-1": 101, "symmetry": "A2", "area_percent_of_strongest": null, "kinetic_energy_and_motion": "Sb 67%, Ba 32%"}, {"frequency_cm-1": 105, "symmetry": "B1", "area_percent_of_strongest": null, "kinetic_energy_and_motion": "Sb 62%, Ba 37%"}, {"frequency_cm-1": 107, "symmetry": "B2", "area_percent_of_strongest": null, "kinetic_energy_and_motion": "Ba 66%, Sb 30%"}, {"frequency_cm-1": 113, "symmetry": "A1", "area_percent_of_strongest": null, "kinetic_energy_and_motion": "Sb 49%, Ba 46%"}, {"frequency_cm-1": 121, "symmetry": "B2", "area_percent_of_strongest": null, "kinetic_energy_and_motion": "Ba 59%, Sb 28%"}, {"frequency_cm-1": 141, "symmetry": "A2", "area_percent_of_strongest": null, "kinetic_energy_and_motion": "Sn 51%, Sb 48%; stretches Sn–Sb"}, {"frequency_cm-1": 141, "symmetry": "A1", "area_percent_of_strongest": null, "kinetic_energy_and_motion": "Sb 61%, Sn 38%; stretches Sn–Sb"}, {"frequency_cm-1": 141, "symmetry": "B1", "area_percent_of_strongest": null, "kinetic_energy_and_motion": "Sn 49%, Sb 48%; stretches Sn–Sb"}, {"frequency_cm-1": 143, "symmetry": "B2", "area_percent_of_strongest": null, "kinetic_energy_and_motion": "Sb 56%, Sn 39%; stretches Sn–Sb"}, {"frequency_cm-1": 160, "symmetry": "B2", "area_percent_of_strongest": null, "kinetic_energy_and_motion": "Sn 52%, Sb 47%; stretches Sn–Sb"}, {"frequency_cm-1": 161, "symmetry": "A1", "area_percent_of_strongest": null, "kinetic_energy_and_motion": "Sb 50%, Sn 48%; stretches Sn–Sb"}], "optical_modes_by_where_symmetry_allows_them": {"Raman": "5A2", "Raman and infrared": "9A1 + 4B1 + 9B2"}, "mean_electronic_permittivity": 13.0}, "ground_state": {"method": "r²SCAN+rVV10", "program": "dft", "energy_above_hull_meV_per_atom": 3, "magnetic_order": "none"}, "notes_on_the_results": {"notes": ["In r²SCAN+rVV10 the crystal has almost no gap, so any laser would be in resonance.", "In r²SCAN+rVV10 the least direct gap is only 0.70 eV, just under our limit of 0.7 eV, below which a response of third order depends strongly on the gap, and may not be converged. So the lines' areas are unsettled, and nothing that rests on them counts as a value.", "Its lines under 50 cm⁻¹ aren't counted among the strongest, in the shares or in the efficiencies. They lie close to the laser's own line, and their areas go nearly as the inverse square of an unsure frequency. As calculated, and in percent of the strongest line above 50 cm⁻¹, those areas are 3 at 36, under 1 at 37 and 163 at 38 cm⁻¹.", "By the unsettled areas, the line of largest area above 50 cm⁻¹, at 71 cm⁻¹ and of symmetry A1, has an efficiency of 7956 × 10⁻⁹ per cm and steradian, and 12% of the area of all the transverse lines above 50 cm⁻¹. Together, they have 64235 × 10⁻⁹ per cm and steradian.", "The line at 58 cm⁻¹ is 88% as strong as the strongest, so a small error could make them change places.", "A spectrum might not resolve the strongest and the line at 72.8 cm⁻¹. As one line, they would have an efficiency of 10744 × 10⁻⁹ per cm and steradian, but only vibrations that symmetry makes equal count as one line here.", "In the vibration at 71 cm⁻¹, with the largest move of an atom taken as 0.1 Å, the first-order changes of length include 0.00 to +0.04 Å for Sn–Sb (2.85 to 2.95 Å long, and changing most at 2.85) and −0.09 to +0.07 Å for Ba–Sb (3.46 to 3.84 Å long, and changing most at 3.65).", "For the three strongest lines above 50 cm⁻¹ by the unsettled areas, the sites with at least 15% of the kinetic energy are: Ba1 (57%) and Ba2 (28%) in the A1 line at 71 cm⁻¹; Ba2 (52%), Sb2 (21%) and Ba1 (20%) in the A2 line at 58 cm⁻¹; Ba1 (30%), Sn (25%) and Sb2 (20%) in the B2 line at 77 cm⁻¹. An element's sites are numbered in the structure's order.", "With a least direct gap of only 0.70 eV in r²SCAN+rVV10, the Raman strengths are rough, and in our test a gap of 1.2 eV gave ZnO the wrong strongest line. They grow fast as a gap narrows, so any error in the gap shows in them, and a laser of 2.33 eV that is near the real gap, or above it, gives other strengths, by resonance.", "Polar modes are given at their transverse frequencies, with only the Raman area that is scattered within about 15 cm⁻¹ of those. Their longitudinal and oblique waves scatter at other frequencies, up to 169 cm⁻¹, and are left out of the lines, the total and the shares.", "The remaining notes are on the crystal's structure and ground state.", "In r²SCAN+rVV10, a gap as narrow as this crystal's is often half the real one, or less."]}, "run_times": {"this_property": ["r²SCAN+rVV10 finite-difference Γ-point phonons with their ground state (10 atoms, 135 k-points): 3.1 min on 16 vCPUs (AMD EPYC).", "r²SCAN DFPT permittivity and Born charges with their ground state (10 atoms, 135 k-points, 600-point k-mesh for the density and further k-points of its own for the field's response): 6.0 min on 16 vCPUs (Intel Xeon).", "r²SCAN DFPT Raman tensors and χ⁽²⁾ with their ground state (10 atoms, 75 k-points, 1,152-point k-mesh for the density and further k-points of its own for the field's response): 82 min on 16 vCPUs (Intel Xeon).", "Together these used 24 vCPU-hours."]}}